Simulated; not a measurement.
{"title": "A matched pair for the selective deposition of HfO₂: HfCl₄, with PhSH as the inhibitor, on W(110) and on SiO₂", "precursor": "HfCl₄ [hafnium tetrachloride]", "inhibitor": "PhSH [benzenethiol]", "co-reactant": "H₂O [water]", "series": ["Selective deposition: HfCl₄ [hafnium tetrachloride], after each inhibitor, on two surfaces. The first is bare W(110), and the second is amorphous SiO₂ with 4.1 OH per nm²"], "method": "Plane-wave PAW DFT, on periodic slabs. Learned potentials quenched any glass and proposed the poses and paths, and r²SCAN+rVV10 refined the lowest, so it gives the structures, bond lengths and charges. The other functionals' energies are single points on those structures, with hybrids only where the slab has a gap. A lower pose or path may exist, and only a few sorts of first reaction were searched. On a layer those were up to three sorts at what is left of the surface, and one attack on the inhibitor.", "known_errors": "Such calculations failed our test of whether they predict a measured selectivity. A kinetic rule, which we fixed beforehand, turned their energies into a call of growth on one surface, on the other, or with no selectivity. It was right for 22 of 50 published cases (44%), where always saying “no selectivity” is right for 25. Of the 25 selective cases it got 6 and had 3 backwards, and it called 9 of the other 25 selective. Where all the functionals agreed it was right for 19 of 38. On 24 further cases it got 11, as does that same guess. This tests the slabs, the energies and that rule together, and says nothing of any one energy's accuracy. The simpler comparisons of rates that are given here weren't tested themselves, and neither they nor the methods' agreement should be read as a forecast of whether or where a film grows. Each surface is one small, ideal patch, which is taken to stay as it is. A rate is that of the most reactive site that was found, however scarce, so a face with few such sites can seem as reactive as one with many. Steps, grain boundaries, dirt, later reactions, the precursor's decomposition in the gas and the growth of nuclei are left out, so a ratio of first steps' rates isn't a film's selectivity. This method's transition states missed our check against measurements: r²SCAN+rVV10 put 18 of 19, mostly of small molecules on silicon and metals, lower against the gas than experiments do, and was off by 0.38 eV on average (76% of their mean size, or 3.7 decades in a rate at 250 °C), and rev-vdW-DF2 by 0.30 eV (59%). A second check judged r²SCAN+rVV10's mean errors by pass marks that we fixed beforehand. Its measurements are mostly of small molecules, and its desorptions mostly of weakly bound ones, near 200 K. The 55 free-energy barriers to desorption from metals were 22% off, mostly too high, which passes, but is no better than guessing one value for all (rev-vdW-DF2 was 30% off, mostly too low, and misses). Without Au and Ag r²SCAN+rVV10's error is 32%, which would miss. The 31 on bare oxides and graphite were 18% off, which passes (rev-vdW-DF2 was 29% off, and misses). The 20 prefactors of desorption were 1.5 decades off, mostly too high, which only just passes, but is no better than guessing one value for all. The 16 free-energy barriers to a first reaction on metals were 26% off, mostly too low, which misses (rev-vdW-DF2 was 26% off, mostly too low, and misses). The 14 free-energy barriers to a layer's decomposition on metals were 51% off, mostly too high, which misses, and is no better than guessing one value for all (rev-vdW-DF2 was 50% off, and misses). The worst was four times too high, in a perfect layer that left its fragments no free site, and 3 more layers gave no value. The 10 chances that a precursor reacts at a collision were 4.2 decades off, too high in 8, which misses, and is no better than guessing one value for all (rev-vdW-DF2 was 4.0 decades off, too high in 8, and misses). About half of those references are our estimates from the dose that saturates a face, whereas the calculation is for its best site. The 12 chances that H₂ or CH₄ reacts at a collision with a metal were 1.6 decades off, too high in 12, which passes (rev-vdW-DF2 was 1.0 decades off, too high in 10, and passes). The 43 full layers' densities were 27% off, which misses. On metals the outcome was right for 42 of 43 molecules that react on heating, and 18 of 27 that leave whole, which misses. Another 5 of its slowest cases hadn't ended. No rate was checked for a precursor of Mo, Ru or Hf, on a native oxide, or for any precursor on a layer. The SiO₂ slab isn't in its lowest form. The values here count from the slab as it was prepared, unless they say otherwise.", "definitions": "Energies are electronic ones, in eV, with no zero-point term. A binding energy, a top and a reaction energy count from the surface and the molecule apart, and are negative where they lie lower. A reaction's top is its highest saddle, or what stands in for one, and its products may lie higher still. Its barrier is that top above the whole molecule's bound state, as it's given. No barrier was searched between that state and the gas or a path's start, so the desorption barrier is taken as the binding's size. A reaction's values are those of the site where its path was followed, and its product may lie lower at another. A table of the fastest reaction's rates takes each method's own fastest at each temperature. But on a layer each reaction's way in from the gas was followed too, and gives the top where it's the harder step. A layer's loss counts from the intact layer, with any co-reactant apart. It's that of one of the better-held molecules, so a weaker one may go sooner, and the last ones later. A method that has no value for it is given r²SCAN+rVV10's in the fates. Those and the uptakes are a freshly dosed layer's, before any co-reactant. A star marks what is bound to the surface, and ·H a molecule or ligand that has taken up a hydrogen.", "rates": {"about": "Rates are by transition-state theory, from each named method's energies on r²SCAN+rVV10's structures, with a value for each temperature. The spread is the range of the methods' logarithms. rev-vdW-DF2 and optB88-vdW are close kin, so their agreement shows little. Gases are ideal, with their translation, rigid rotation, symmetry number and spin. Calculated vibrations are r²SCAN+rVV10's harmonic ones, of the whole molecule and of the surface's light atoms that it engages. A small imaginary one counts as real, and any under 50 cm⁻¹ is raised to that. Estimated vibrations come from a rule of ours, which turns a gas's rigid motions into soft vibrations and is fitted to calculated ones, so their prefactors are only typical ones. On 919 calculated states, most of them outside that fit, it misses the free energy's thermal part by 12% on average (about 13-fold in a rate at 280 °C), and by far more with bulky ligands, so it's shifted to match a like calculated state where there is one. Every site is taken to cover 0.2 nm², to match the calculated one, to ignore its neighbours and to trap each molecule that strikes it while it's empty. Desorption follows from that by detailed balance. “At once” marks a constant over kT/h, about 10¹³ s⁻¹, where this theory fails and no spread is given. A reaction's rate is how fast an unreacted site is converted for good, if that were its only reaction. A product can fall back until its by-product leaves, or until a further step uses it up, which is assumed to take a second. Only the time that a site spends unreacted is counted, so a rate can exceed that step's. A reaction with no barrier, whose product lies below the bound molecule, is taken straight from the gas, with no wait as that molecule, so its rate is an upper limit. A layer's group that leaves as a molecule counts as lost only once it's in the gas. An H atom that splits off an arriving molecule on a metal is assumed not to return. The rate includes the wait for a molecule, so it can't exceed the collisions, and methods that all reach that limit may still differ on the barrier. Tunnelling, other conformers and a weakly bound molecule's free gliding are left out, so the spread isn't the whole error. These are single steps on an ideal face, and not rates of growth.", "celsius": [150, 250, 350], "pressures_Pa": {"precursor": 10, "inhibitor": 100, "co-reactant": 100}}, "surfaces": {"W(110)": {"is": "bare W(110)", "work_function_eV": {"r²SCAN+rVV10": 4.99}}, "SiO₂": {"is": "amorphous SiO₂ with 4.1 OH per nm²", "note": "This is one patch of 1.5 nm² of one glass, whose sites differ from each other and from other patches'. It has strained small rings, and hollows about 5 Å deep.", "slab's_band_edges_from_the_vacuum_eV": {"r²SCAN+rVV10": {"highest_filled": -8.15, "lowest_empty": -1.93}, "HSE06-D3(BJ)": {"highest_filled": -9.09, "lowest_empty": -1.75}}}}, "precursor_on_the_clean_surfaces": {"W(110)": {"cell": "1.13 nm², 64 atoms before the gas, 3×3 k-points and 510 eV", "whole_molecule": {"held_by": "4 bonds between its Hf and the face's W and 3 bonds between its Cl and the face's W", "shortest_distances_Å": {"its Hf to the face's W": 2.76, "its Cl to the face's W": 2.51}, "its_most_stretched_bond": "Hf–Cl, by 10%", "bader_charge_of_the_bound_molecule_e": -0.65, "binding_energy_eV": {"r²SCAN+rVV10": -3.09, "rev-vdW-DF2": -2.74, "optB88-vdW": -2.7, "spread": "0.39 eV (13%)"}, "vibrations": "calculated", "desorption": {"log10_prefactor_per_second_at_250_C": 17.4, "log10_rate_constant_per_second": {"r²SCAN+rVV10": [-18.1, -11.3, -6.7], "rev-vdW-DF2": [-14.0, -8.0, -3.9], "optB88-vdW": [-13.5, -7.6, -3.6], "spread": [4.6, 3.7, 3.1]}}}, "fastest_reaction_by_r²SCAN+rVV10_at_250_C": {"equation": "HfCl₄ → HfCl₃* + Cl*", "doubts": ["Some of these results are doubtful; see the notes after them."], "sort": "scission of its Hf–Cl bond", "lengths_at_its_top_Å": {"Hf–Cl, parting": 3.27}, "bader_charge_of_the_gas's_atoms_at_its_end_e": -1.16, "barrier_eV": {"r²SCAN+rVV10": 0.07, "rev-vdW-DF2": 0.12, "optB88-vdW": 0.26, "spread": "0.19 eV"}, "top_eV": {"r²SCAN+rVV10": -3.02, "rev-vdW-DF2": -2.62, "optB88-vdW": -2.44, "spread": "0.58 eV (19%)"}, "reaction_energy_eV": {"rev-vdW-DF2": -2.66, "optB88-vdW": -2.48}, "vibrations": "calculated", "log10_prefactor_per_second_at_250_C": 12.2, "notes_on_the_results": {"doubts": ["By r²SCAN+rVV10 at 250 °C its product mostly falls back, so its rate rests on the assumed further step, and would be higher if that is quicker, as when its parts move apart on the metal or one of them desorbs."]}}, "log10_rate_of_the_fastest_reaction_per_site_per_second": {"r²SCAN+rVV10": [-0.8, -0.7, -0.6], "rev-vdW-DF2": [-1.3, -1.1, -1.0], "optB88-vdW": [-3.1, -2.6, -2.2], "spread": [2.3, 1.9, 1.6]}}, "SiO₂": {"cell": "1.45 nm², 101 atoms before the gas, 1×1 k-points and 540 eV", "whole_molecule": {"held_by": "2 bonds between its Hf and the face's O and 2 hydrogen bonds between its Cl and the face's H", "shortest_distances_Å": {"its Hf to the face's O": 2.32, "its Cl to the face's H": 2.36}, "its_most_stretched_bond": "Hf–Cl, by 6%", "bader_charge_of_the_bound_molecule_e": -0.04, "binding_energy_eV": {"r²SCAN+rVV10": -1.32, "rev-vdW-DF2": -1.03, "optB88-vdW": -1.28, "HSE06-D3(BJ)": -1.36, "ωB97M-V": -1.44, "spread": "0.41 eV (31%)"}, "vibrations": "calculated", "desorption": {"log10_prefactor_per_second_at_250_C": 17.4, "log10_rate_constant_per_second": {"r²SCAN+rVV10": [3.0, 5.7, 7.6], "rev-vdW-DF2": [6.4, 8.5, 9.9], "optB88-vdW": [3.5, 6.2, 8.0], "HSE06-D3(BJ)": [2.5, 5.4, 7.3], "ωB97M-V": [1.6, 4.6, 6.7], "spread": [4.8, 3.9, 3.2]}}}, "fastest_reaction_by_r²SCAN+rVV10_at_250_C": {"equation": "O–H* + HfCl₄ → O–HfCl₃* + HCl", "sort": "exchange of its Cl with the face's O–H", "lengths_at_its_top_Å": {"O–H, parting": 1.39, "H–Cl, forming": 1.43, "Hf–O, forming": 2.1}, "barrier_eV": {"r²SCAN+rVV10": 0.59, "rev-vdW-DF2": 0.57, "optB88-vdW": 0.59, "HSE06-D3(BJ)": 0.63, "ωB97M-V": 0.72, "spread": "0.15 eV (25%)"}, "top_eV": {"r²SCAN+rVV10": -0.73, "rev-vdW-DF2": -0.47, "optB88-vdW": -0.69, "HSE06-D3(BJ)": -0.73, "ωB97M-V": -0.72, "spread": "0.26 eV (36%)"}, "reaction_energy_with_the_by_product_in_the_gas_eV": {"r²SCAN+rVV10": -0.56, "rev-vdW-DF2": -0.43, "optB88-vdW": -0.59, "HSE06-D3(BJ)": -0.66, "ωB97M-V": -0.67, "spread": "0.24 eV (43%)"}, "desorption_barrier_of_the_by_product_eV": {"r²SCAN+rVV10": 0.5, "rev-vdW-DF2": 0.4, "optB88-vdW": 0.49, "HSE06-D3(BJ)": 0.43, "ωB97M-V": 0.49, "spread": "0.10 eV (20%)"}, "vibrations": "calculated", "log10_prefactor_per_second_at_250_C": 12.5}, "log10_rate_of_the_fastest_reaction_per_site_per_second": {"r²SCAN+rVV10": [4.2, 4.1, 4.0], "rev-vdW-DF2": [4.1, 3.7, 3.1], "optB88-vdW": [4.2, 4.1, 4.0], "HSE06-D3(BJ)": [4.2, 4.1, 4.0], "ωB97M-V": [4.1, 4.1, 4.0], "spread": [0.1, 0.4, 0.9]}}}, "inhibitor_on_the_clean_surfaces": {"W(110)": {"cell": "1.13 nm², 64 atoms before the gas, 3×3 k-points and 510 eV", "whole_molecule": {"held_by": "3 bonds between its S and the face's W and 9 bonds between its C and the face's W", "shortest_distances_Å": {"its S to the face's W": 2.41, "its C to the face's W": 2.18}, "its_most_stretched_bond": "C–C, by 6%", "bader_charge_of_the_bound_molecule_e": -1.49, "binding_energy_eV": {"r²SCAN+rVV10": -3.91, "rev-vdW-DF2": -3.34, "optB88-vdW": -2.94, "spread": "0.97 eV (25%)"}, "vibrations": "calculated", "desorption": {"log10_prefactor_per_second_at_250_C": 20.1, "log10_rate_constant_per_second": {"r²SCAN+rVV10": [-27.1, -18.0, -11.9], "rev-vdW-DF2": [-20.3, -12.6, -7.3], "optB88-vdW": [-15.5, -8.7, -4.1], "spread": [11.6, 9.3, 7.8]}}}, "fastest_reaction_by_r²SCAN+rVV10_at_250_C": {"equation": "PhSH → SPh* + H*, by S–H scission", "doubts": ["Some of these results are doubtful; see the notes after them."], "sort": "scission of its S–H bond", "bader_charge_of_the_gas's_atoms_at_its_end_e": -2.15, "vibrations": "calculated", "notes_on_the_results": {"doubts": ["No barrier was found on the path to its product, so its rate is an upper limit."]}}, "log10_rate_of_the_fastest_reaction_per_site_per_second": {"r²SCAN+rVV10": [5.4, 5.3, 5.3], "rev-vdW-DF2": [5.4, 5.3, 5.3], "optB88-vdW": [5.4, 5.3, 5.3], "spread": [0.0, 0.0, 0.0]}, "other_reactions": [{"equation": "PhSH → S* + C₆H₅* + H*, in which further bonds part too", "doubts": ["Some of these results are doubtful; see the notes after them."], "r²SCAN+rVV10": {"top_eV": -3.42}, "notes_on_the_results": {"doubts": ["Another proposed path, which might be lower, came to nothing in DFT.", "Bonds other than its own changed too, and the energies include that."]}}]}, "SiO₂": {"cell": "1.45 nm², 101 atoms before the gas, 1×1 k-points and 540 eV", "whole_molecule": {"held_by": "1 hydrogen bond between its S and the face's H and 1 hydrogen bond between its H and the face's O", "shortest_distances_Å": {"its S to the face's H": 2.16, "its H to the face's O": 2.23}, "bader_charge_of_the_bound_molecule_e": 0.07, "binding_energy_eV": {"r²SCAN+rVV10": -0.94, "rev-vdW-DF2": -0.9, "optB88-vdW": -1.17, "HSE06-D3(BJ)": -1.11, "ωB97M-V": -0.98, "spread": "0.27 eV (29%)"}, "vibrations": "calculated", "desorption": {"log10_prefactor_per_second_at_250_C": 17.4, "log10_rate_constant_per_second": {"r²SCAN+rVV10": [7.6, 9.5, 10.7], "rev-vdW-DF2": [8.1, 9.9, 11.1], "optB88-vdW": [4.9, 7.3, 8.9], "HSE06-D3(BJ)": [5.6, 7.9, 9.4], "ωB97M-V": [7.1, 9.1, 10.4], "spread": [3.2, 2.6, 2.2]}}}, "fastest_reaction_by_r²SCAN+rVV10_at_250_C": {"equation": "OH* + PhSH → SPh* + H₂O", "sort": "condensation of its S–H with the face's O–H group", "lengths_at_its_top_Å": {"S–H, parting": 1.93, "Si–O, parting": 1.78, "H–O, forming": 1.03, "Si–S, forming": 2.59}, "barrier_eV": {"r²SCAN+rVV10": 1.83, "rev-vdW-DF2": 1.8, "optB88-vdW": 1.93, "HSE06-D3(BJ)": 1.87, "ωB97M-V": 1.96, "spread": "0.16 eV (9%)"}, "top_eV": {"r²SCAN+rVV10": 0.89, "rev-vdW-DF2": 0.91, "optB88-vdW": 0.76, "HSE06-D3(BJ)": 0.76, "ωB97M-V": 0.98, "spread": "0.22 eV (25%)"}, "reaction_energy_with_the_by_product_in_the_gas_eV": {"r²SCAN+rVV10": 0.26, "rev-vdW-DF2": 0.22, "optB88-vdW": 0.11, "HSE06-D3(BJ)": 0.05, "ωB97M-V": 0.19, "spread": "0.21 eV (81%)"}, "desorption_barrier_of_the_by_product_eV": {"r²SCAN+rVV10": 0.32, "rev-vdW-DF2": 0.23, "optB88-vdW": 0.28, "HSE06-D3(BJ)": 0.21, "ωB97M-V": 0.27, "spread": "0.11 eV (34%)"}, "vibrations": "calculated", "log10_prefactor_per_second_at_250_C": 11.1}, "log10_rate_of_the_fastest_reaction_per_site_per_second": {"r²SCAN+rVV10": [-12.6, -10.4, -9.0], "rev-vdW-DF2": [-12.8, -10.6, -9.1], "optB88-vdW": [-11.7, -9.2, -7.9], "HSE06-D3(BJ)": [-11.3, -9.2, -8.0], "ωB97M-V": [-13.7, -11.3, -9.7], "spread": [2.4, 2.1, 1.8]}, "other_reactions": [{"equation": "PhSH → SPh* + H*, by S–H scission, opening one of the face's Si–O bonds", "r²SCAN+rVV10": {"top_eV": 0.58}, "notes_on_the_results": {"doubts": ["At 250 °C its product mostly falls back."]}}]}}, "inhibitor_layers": {"W(110)": {"form": "a layer of C₆H₅S from PhSH, held by C–W and S–W bonds (PhSH → C₆H₅S* + ½ H₂)", "molecules_in_the_cell": 3, "molecules_per_nm2": 2.0, "height_Å": 2.9, "bonds_to_the_face": {"S–W": {"for_each_molecule": 3.0, "mean_Å": 2.51}, "C–W": {"for_each_molecule": 10.0, "mean_Å": 2.45}}, "share_of_the_face_hidden_from_above": 0.82, "widest_opening_from_above_Å": 1.6, "widest_opening_with_one_missing_Å": 6.8, "energy_of_adding_the_first_eV": {"r²SCAN+rVV10": -4.84, "rev-vdW-DF2": -4.32, "optB88-vdW": -3.98, "spread": "0.86 eV (18%)"}, "loss_by_H₂O": {"equation": "C₆H₅S* + H₂O → PhSH + OH*", "doubts": ["Some of these results are doubtful; see the notes after them."], "top_eV": {"r²SCAN+rVV10": 0.71, "rev-vdW-DF2": 0.69, "optB88-vdW": 0.61, "spread": "0.10 eV (14%)"}, "note": "In r²SCAN+rVV10 its top is crossed far faster than this, and the rate is set by the escape of what leaves.", "reaction_energy_with_the_by_product_adsorbed_eV": {"r²SCAN+rVV10": 0.48, "rev-vdW-DF2": 0.49, "optB88-vdW": 0.39, "spread": "0.10 eV (21%)"}, "reaction_energy_with_the_by_product_in_the_gas_eV": {"r²SCAN+rVV10": 3.61, "rev-vdW-DF2": 3.3, "optB88-vdW": 2.93, "spread": "0.68 eV (19%)"}, "the_same_with_the_product_settled_to_a_lower_form_which_the_rates_do_not_use_eV": {"r²SCAN+rVV10": 3.45, "rev-vdW-DF2": 3.1, "optB88-vdW": 2.73, "spread": "0.72 eV (21%)"}, "vibrations": "calculated", "notes_on_the_results": {"doubts": ["The layer is crowded, in that its weakest molecule gains 0.3 eV less than a lone one in r²SCAN+rVV10. Any one molecule's loss can relieve that, so a fast loss may only thin the layer."]}}}, "SiO₂": {"no_layer": "No layer was built, since by r²SCAN+rVV10 the whole molecule leaves within a second even at 100 °C, and no reaction that was found would leave a lasting product within an hour at 1 kPa and up to 400 °C."}}, "precursor_on_a_full_layer": {"W(110)": {"cell": "1.48 nm², with 120 atoms in the slab and its layer, 2×2 k-points and a cutoff of 510 eV", "whole_molecule": {"held_by": "bonding of its Hf to an inhibitor's C", "shortest_distances_Å": {"its Hf to an inhibitor's C": 2.51}, "height_of_its_Hf_above_the_undisturbed_layer's_highest_heavy_atom_Å": 2.5, "bader_charge_of_the_bound_molecule_e": -0.13, "binding_energy_eV": {"r²SCAN+rVV10": -0.83, "rev-vdW-DF2": -0.64, "optB88-vdW": -0.78, "spread": "0.19 eV (23%)"}, "vibrations": "estimated", "desorption": {"log10_prefactor_per_second_at_250_C": 18.3, "log10_rate_constant_per_second": {"r²SCAN+rVV10": [9.1, 10.9, 12.1], "rev-vdW-DF2": [11.4, 12.7, "at once"], "optB88-vdW": [9.8, 11.4, 12.5], "spread": [2.3, 1.8, null]}}}, "reactions": "No further reaction was searched, since in the learned potential the precursor reacts freely with the face itself. The products of scission of its Hf–Cl bond didn't keep their bonds as DFT relaxed them."}}, "precursor_on_a_layer_with_one_molecule_missing": {"W(110)": {"cell": "1.48 nm², with 108 atoms in the slab and its layer, 2×2 k-points and a cutoff of 510 eV", "not_searched": ["The products of scission of its Hf–Cl bond didn't keep their bonds as DFT relaxed them."], "whole_molecule": {"held_by": "bonding of its Hf to the face's W and bonding of its Cl to the face's W", "shortest_distances_Å": {"its Cl to the face's W": 2.57, "its Hf to the face's W": 2.79}, "height_of_its_Hf_above_the_undisturbed_layer's_highest_heavy_atom_Å": 0.2, "bader_charge_of_the_bound_molecule_e": -0.84, "binding_energy_eV": {"r²SCAN+rVV10": -3.19, "rev-vdW-DF2": -2.85, "optB88-vdW": -2.84, "spread": "0.35 eV (11%)"}, "vibrations": "estimated", "desorption": {"log10_prefactor_per_second_at_250_C": 18.3, "log10_rate_constant_per_second": {"r²SCAN+rVV10": [-19.0, -11.9, -7.0], "rev-vdW-DF2": [-14.9, -8.5, -4.2], "optB88-vdW": [-14.8, -8.4, -4.1], "spread": [4.2, 3.5, 2.9]}}}, "fastest_reaction_by_r²SCAN+rVV10_at_250_C": {"equation": "HfCl₄ → its products* (Hf–Cl parted)", "doubts": ["Some of these results are doubtful; see the notes after them."], "sort": "the reaction of a pose as DFT relaxed it", "reaction_energy_eV": {"rev-vdW-DF2": -2.72, "optB88-vdW": -2.68}, "vibrations": "estimated", "notes_on_the_results": {"doubts": ["No barrier was found on the path to its product. By r²SCAN+rVV10 at 250 °C its product mostly falls back, so its rate rests on the assumed further step, and would be higher if that is quicker.", "That nothing hinders its way from the gas is the learned potential's finding alone."]}}, "log10_rate_of_the_fastest_reaction_per_site_per_second": {"r²SCAN+rVV10": [-1.5, -1.2, -1.0], "rev-vdW-DF2": [-1.5, -1.2, -1.0], "optB88-vdW": [-1.9, -1.6, -1.3], "spread": [0.4, 0.4, 0.3]}, "other_reactions": [{"equation": "[C₆H₅S]* + HfCl₄ → Cl* + [C₆H₅S]HfCl₃*, where the inhibitor's group is in square brackets", "r²SCAN+rVV10": {"top_eV": -2.31, "reaction_energy_eV": -2.39}, "notes_on_the_results": {"doubts": ["At 250 °C its product mostly falls back.", "Its own way in had a hump, which isn't counted, since in the learned potential another pose gets to the face more easily. No path between the two was searched."]}}]}}, "comparison": {"about": "These are calculated steps on ideal slabs, and no forecast of whether or where a film grows, even where the methods agree. A rule that we built on such steps called 22 of 50 published cases of selective deposition rightly (44%), where always saying “no selectivity” gets 25. What follows comes from the same states as the rates above. The precursor's uptake is how often an empty site gains it for at least a second. Where the bound molecule stays that long, every collision is assumed to count, less any that a calculated saddle before that state turns back. Otherwise it's the collisions times the chance of its likeliest reaction that leaves its central atom there. It has a range where a product can fall back or carry that atom off, or where the whole molecule, if it ignored its neighbours, would fill most sites but leaves within a second, as the further step that uses that state up takes a second or no time. Where r²SCAN+rVV10 has a by-product leave within that second, its calculated exit is the further step, and gives no range. By our own criterion the inhibitor stays where a lone molecule takes the layer's form within 100 s at 100 Pa, and then can't return to the gas within a second. A form that loses an H to a metal, or an acidic one to a bare metallic nitride's N or a metal's adsorbed O (whose hop to the metal is assumed), stays instead unless it's over 0.2 eV uphill in free energy, with that H adsorbed or gone as H₂ at 0.1 Pa, and always where we lack the H's energy. The layer is then taken to be complete, unless heat removes one of its molecules, or takes one over the top of a scission on a metal (other than a β hydrogen's), within a second, which may only thin it, and the precursor then has no rate. Nor has it where a form that wouldn't last crosses such a top, or loses one of two fragments other than H, sooner than it returns to the gas. Otherwise, where no form stays the surface is taken to be clean, though a few molecules may still break there, and where only another form does, whose layer wasn't calculated, the precursor has no rate. A layer is full by our own cut-off on what a further molecule gains, and a missing molecule's site is as it was before the inhibitor came. Further bonds, cross-links and reactions of a molecule's leftover ligands are left out, and only a few sorts of loss were searched. A form that has given off a by-product is assumed not to return, though on a hydroxylated oxide it might, by taking a neighbouring OH's proton.", "the_inhibitor's_fate": {"W(110)": {"note": "These leave out its decomposition, which has no calculated rate.", "r²SCAN+rVV10": ["stays unless it decomposes", "stays unless it decomposes", "stays unless it decomposes"], "rev-vdW-DF2": ["stays unless it decomposes", "stays unless it decomposes", "stays unless it decomposes"], "optB88-vdW": ["stays unless it decomposes", "stays unless it decomposes", "stays unless it decomposes"]}, "SiO₂": {"r²SCAN+rVV10": ["reacts too slowly to stay", "reacts too slowly to stay", "reacts too slowly to stay"], "rev-vdW-DF2": ["reacts too slowly to stay", "reacts too slowly to stay", "reacts too slowly to stay"], "optB88-vdW": ["reacts too slowly to stay", "reacts too slowly to stay", "reacts too slowly to stay"], "HSE06-D3(BJ)": ["reacts too slowly to stay", "reacts too slowly to stay", "reacts too slowly to stay"], "ωB97M-V": ["reacts too slowly to stay", "reacts too slowly to stay", "reacts too slowly to stay"]}}, "log10_of_the_precursor's_uptake_on_W(110)_over_that_on_SiO₂": {"without the inhibitor": {"r²SCAN+rVV10": [0.0, 0.0, 0.0], "rev-vdW-DF2": [0.1, 0.4, 1.0], "optB88-vdW": [0.0, 0.0, 0.1], "spread": [0.1, 0.4, 1.0]}}, "at_250_C": {"the inhibitor": "By r²SCAN+rVV10, on W(110) the inhibitor stays unless it decomposes, and on SiO₂ it reacts too slowly to stay. On W(110) one more molecule would still lower the free energy, by about 0.8 eV, so a real layer may be denser, and may block better. On W(110) no rate is given for the layer's loss by heat.", "without the inhibitor": "By r²SCAN+rVV10, on W(110) the precursor binds by 3.1 eV and stays, and is assumed to be taken up at every collision, which is an upper limit, as any barrier on its way in is left out. On SiO₂ the precursor is taken up by reacting (O–H* + HfCl₄ → O–HfCl₃* + HCl), at about 10^4 s⁻¹. Its calculated uptake is within tenfold on the two by all 3 methods. It's over 1 s⁻¹ on both by all 3 methods."}}}